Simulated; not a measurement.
{"formula": "CaMg(PO4)F", "space_group": "C2/c", "property": "Bader charges", "method": {"name": "r²SCAN, with Bader's analysis of the density", "program": "our DFT code", "known_error": "In our tests on over 100 crystals, our DFT code's and VASP's mean charges of an element differed by 0.01 e in the median, and by about 0.3 e at most, in perchlorates, where our DFT code's match a calculation with all the electrons."}, "notes": ["A Bader charge is not an oxidation state: in a salt it's usually smaller, and in an alloy it also counts how the atoms share the space.", "Our own script averages the atoms' charges, and gives any maximum of the density on a bond between two like atoms of a non-metal or metalloid to those atoms.", "The remaining notes are on the crystal's structure and ground state.", "The gap in r²SCAN is typically 20 to 30% too narrow, by our tests."], "values": {"mean_charges_e": {"Ca": 1.67, "Mg": 1.78, "P": 3.87, "O": -1.61, "F": -0.89}, "mean_basin_volumes_Å3": {"Ca": 11.9, "Mg": 4.5, "P": 2.8, "O": 14.8, "F": 12.6}}, "structure": {"cell": {"a": 6.517, "b": 8.733, "c": 6.918, "beta": 112.48}, "sites": [["Ca", "4e", 0, 0.337, 0.25], ["Mg", "4a", 0, 0, 0], ["P", "4e", 0, 0.679, 0.25], ["O", "8f", 0.1083, 0.2197, 0.6312], ["O", "8f", 0.1707, 0.4279, 0.9097], ["F", "4e", 0, 0.0838, 0.25]], "relaxed_in": "r²SCAN", "starting_structure": "a calculated one from the Materials Project"}, "ground_state": {"method": "r²SCAN", "program": "our DFT code", "energy_above_hull_meV_per_atom": 0, "magnetic_order": "none"}, "run_times": {"this_property": ["Our DFT code, r²SCAN single point with Bader charges (16 atoms, 245 k-points): 9 s on 16 vCPUs (AMD EPYC)."]}}